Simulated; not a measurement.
{"series": "Capture at the levels of Y_Hf–v_O in monoclinic HfO₂", "what_changes": "the charge", "about": "These values are gathered from the members' own records, and the series may have further members that aren't given here. A pair of members is compared in the methods that have both. The methods disagree on it if two put it in opposite orders, each by more than any stated margin, and it's otherwise too close to tell if one is within that margin. Signs are counted likewise. A percentage is null where the mean size is within the margin. Agreement between methods doesn't show that they're right.", "quantities": [{"quantity": "the level above the valence band, in eV", "methods_and_checks": ["DFT, in supercells of 120 to 224 sites, with the screened hybrid HSE06, r²SCAN with 1/ε∞ of exact exchange (DD-r²SCAN), the middle-range hybrid HISS and plain r²SCAN. Each has its own band edges and its own curves, along the line between the two charges' minima. A small v is a vacancy. HSE06's levels passed their lab check, missing 55 measured ones, mostly in Si, Ge and GaN, by 0.13 eV on average (10% of the gap), while HISS's and r²SCAN's failed it. HSE06's differences within a host missed by 0.14 eV, nearly their own mean size, its only three in oxides were about 0.4 eV too shallow, and no gate oxide or silicon nitride was checked."], "members": [{"member": "(+1/0)", "note": "It lies on site 2 of O's 2 kinds (3 Hf at a mean 2.08 Å in the crystal). Its own record has further notes.", "HSE06": 3.93, "DD-r²SCAN": 4.33, "HISS": 4.54, "r²SCAN": 3.11}, {"member": "(0/-1)", "note": "It lies on site 2 of O's 2 kinds (3 Hf at a mean 2.08 Å in the crystal).", "HSE06": 4.54, "DD-r²SCAN": 5.05, "HISS": 5.19, "r²SCAN": 3.79}, {"member": "(-1/-2)", "note": "It lies on site 2 of O's 2 kinds (3 Hf at a mean 2.08 Å in the crystal). Its own record has further notes. It's outside the gap in r²SCAN.", "HSE06": 5.6, "DD-r²SCAN": 6.08, "HISS": 6.34, "r²SCAN": 4.72}], "agreement": {"margin": 0.03, "all methods": {"on_each_member's_sign": {"agree": 3, "disagree": 0}, "on_each_pair's_order": {"agree": 3, "disagree": 0}}, "DD-r²SCAN against HSE06": {"on_each_member's_sign": {"agree": 3, "disagree": 0}, "on_each_pair's_order": {"agree": 3, "disagree": 0}, "mean_difference": 0.463, "mean_absolute_difference_as_percent_of_the_mean_size": 9.9, "mean_absolute_difference_in_changes_between_members_as_percent_of_their_mean_size": 6.6}, "HISS against HSE06": {"on_each_member's_sign": {"agree": 3, "disagree": 0}, "on_each_pair's_order": {"agree": 3, "disagree": 0}, "mean_difference": 0.667, "mean_absolute_difference_as_percent_of_the_mean_size": 14.2, "mean_absolute_difference_in_changes_between_members_as_percent_of_their_mean_size": 7.8}, "r²SCAN against HSE06": {"on_each_member's_sign": {"agree": 3, "disagree": 0}, "on_each_pair's_order": {"agree": 3, "disagree": 0}, "mean_difference": -0.817, "mean_absolute_difference_as_percent_of_the_mean_size": 17.4, "mean_absolute_difference_in_changes_between_members_as_percent_of_their_mean_size": 7.8}}}, {"quantity": "the mean of the two charges' relaxation energies, in eV", "methods_and_checks": ["DFT, in supercells of 120 to 224 sites, with the screened hybrid HSE06, r²SCAN with 1/ε∞ of exact exchange (DD-r²SCAN), the middle-range hybrid HISS and plain r²SCAN. Each has its own band edges and its own curves, along the line between the two charges' minima. A small v is a vacancy. These missed their lab check: 20 in HSE06, mostly in GaN, were too large by 0.17 eV on average (53% of their mean), as an offset and not a factor, though changes within a host were good to 28%."], "members": [{"member": "(+1/0)", "note": "It lies on site 2 of O's 2 kinds (3 Hf at a mean 2.08 Å in the crystal). Its own record has further notes.", "HSE06": 1.3, "DD-r²SCAN": 1.35, "HISS": 1.39, "r²SCAN": 1.23}, {"member": "(0/-1)", "note": "It lies on site 2 of O's 2 kinds (3 Hf at a mean 2.08 Å in the crystal).", "HSE06": 0.93, "DD-r²SCAN": 0.95, "HISS": 0.99, "r²SCAN": 0.86}, {"member": "(-1/-2)", "note": "It lies on site 2 of O's 2 kinds (3 Hf at a mean 2.08 Å in the crystal). Its own record has further notes. HSE06's, DD-r²SCAN's, HISS's and r²SCAN's rest on an extended curve.", "HSE06": 0.76, "DD-r²SCAN": 0.82, "HISS": 0.84, "r²SCAN": 0.68}], "agreement": {"margin": 0.03, "all methods": {"on_each_member's_sign": {"agree": 3, "disagree": 0}, "on_each_pair's_order": {"agree": 3, "disagree": 0}}, "DD-r²SCAN against HSE06": {"on_each_member's_sign": {"agree": 3, "disagree": 0}, "on_each_pair's_order": {"agree": 3, "disagree": 0}, "mean_difference": 0.0433, "mean_absolute_difference_as_percent_of_the_mean_size": 4.3, "mean_absolute_difference_in_changes_between_members_as_percent_of_their_mean_size": 7.4}, "HISS against HSE06": {"on_each_member's_sign": {"agree": 3, "disagree": 0}, "on_each_pair's_order": {"agree": 3, "disagree": 0}, "mean_difference": 0.0767, "mean_absolute_difference_as_percent_of_the_mean_size": 7.7, "mean_absolute_difference_in_changes_between_members_as_percent_of_their_mean_size": 5.6}, "r²SCAN against HSE06": {"on_each_member's_sign": {"agree": 3, "disagree": 0}, "on_each_pair's_order": {"agree": 3, "disagree": 0}, "mean_difference": -0.0733, "mean_absolute_difference_as_percent_of_the_mean_size": 7.4, "mean_absolute_difference_in_changes_between_members_as_percent_of_their_mean_size": 1.9}}}, {"quantity": "the classical barrier to capturing an electron, in eV, where the level is in the gap and the curves give one under 2.5", "methods_and_checks": ["DFT, in supercells of 120 to 224 sites, with the screened hybrid HSE06, r²SCAN with 1/ε∞ of exact exchange (DD-r²SCAN), the middle-range hybrid HISS and plain r²SCAN. Each has its own band edges and its own curves, along the line between the two charges' minima. A small v is a vacancy. These missed their lab check: half of 16 in HSE06 were 0.12 to 2.3 eV where the measured activation energy is under 0.09, so a high one doesn't show that the real capture is slow."], "members": [{"member": "(+1/0)", "note": "It lies on site 2 of O's 2 kinds (3 Hf at a mean 2.08 Å in the crystal). Its own record has further notes. HSE06's and r²SCAN's rest on an extended curve.", "HSE06": 0.05, "HISS": 0.08, "r²SCAN": 0.01}, {"member": "(0/-1)", "note": "It lies on site 2 of O's 2 kinds (3 Hf at a mean 2.08 Å in the crystal).", "HSE06": 0.02, "HISS": 0.05, "r²SCAN": 0.0}, {"member": "(-1/-2)", "note": "It lies on site 2 of O's 2 kinds (3 Hf at a mean 2.08 Å in the crystal). Its own record has further notes. DD-r²SCAN's rests on an extended curve.", "DD-r²SCAN": 0.03}]}, {"quantity": "the classical barrier to capturing a hole, in eV, where the level is in the gap and the curves give one under 2.5", "methods_and_checks": ["DFT, in supercells of 120 to 224 sites, with the screened hybrid HSE06, r²SCAN with 1/ε∞ of exact exchange (DD-r²SCAN), the middle-range hybrid HISS and plain r²SCAN. Each has its own band edges and its own curves, along the line between the two charges' minima. A small v is a vacancy. These missed their lab check: half of 16 in HSE06 were 0.12 to 2.3 eV where the measured activation energy is under 0.09, so a high one doesn't show that the real capture is slow."], "members": [{"member": "(+1/0)", "note": "It lies on site 2 of O's 2 kinds (3 Hf at a mean 2.08 Å in the crystal). Its own record has further notes."}, {"member": "(0/-1)", "note": "It lies on site 2 of O's 2 kinds (3 Hf at a mean 2.08 Å in the crystal). HSE06's is over 2.5."}, {"member": "(-1/-2)", "note": "It lies on site 2 of O's 2 kinds (3 Hf at a mean 2.08 Å in the crystal). Its own record has further notes. HSE06's is over 2.5."}]}]}